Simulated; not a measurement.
{"formula": "AgSbTeO6", "space_group": "P-31c", "property": "electronic permittivity and Born charges", "method": {"name": "HSE06 perturbation theory, with the ions held, on the structure from r²SCAN", "program": "dft", "known_error": "In our tests of HSE06 on 19 crystals without moments, the electronic permittivity was typically 2% from the measured one, and at worst 35% too low."}, "notes": ["The indices and the reflectance, at normal incidence, hold well below the gap and above the vibrations, and the polarisability is by Clausius and Mossotti's relation. A single permittivity is a mean over directions, and the single index and the reflectance follow from the mean electronic permittivity. The principal indices are listed lowest first, and the birefringence is their spread.", "Tensors have x along a and y in the plane of a and b, and a Born tensor is that of the atom at its site's listed position, with a row for each direction of the field.", "The structure's stability wasn't tested in HSE06.", "The values leave out spin–orbit coupling.", "The remaining notes are on the crystal's structure and ground state.", "r²SCAN puts Cu's and Ag's filled d levels too high, so such a compound's gap is typically 0.8 to 1.5 eV too narrow, and can close."], "caution": "Some of these results are doubtful; see the notes after them.", "structure": {"cell": {"a": 5.25, "c": 10.4}, "sites": [["Ag", "2b", 0, 0, 0], ["Sb", "2c", "1/3", "2/3", 0.25], ["Te", "2d", "2/3", "1/3", 0.25], ["O", "12i", 0.0082, 0.3812, 0.6455]], "relaxed_in": "r²SCAN", "starting_structure": "a calculated one from the Alexandria database"}, "values": {"electronic_permittivity": 3.63, "refractive_index": 1.9, "principal_refractive_indices": [1.779, 1.965, 1.965], "birefringence": 0.186, "reflectance_below_the_gap": 0.097, "electronic_polarisability_Å3_per_formula_unit": 13.8, "electronic_permittivity_tensor": [[3.86, 0, 0], [0, 3.86, 0], [0, 0, 3.17]], "born_charges_e": [{"site": "Ag", "mean": 1.47, "tensor": [[1.37, 0.01, 0], [-0.01, 1.37, 0], [0, 0, 1.67]]}, {"site": "Sb", "mean": 4.41, "tensor": [[5.22, 0, 0], [0, 5.22, 0], [0, 0, 2.77]]}, {"site": "Te", "mean": 4.75, "tensor": [[5.53, 0, 0], [0, 5.53, 0], [0, 0, 3.18]]}, {"site": "O", "mean": -1.77, "tensor": [[-2.26, -0.48, 0.11], [-0.52, -1.77, -0.27], [0.11, -0.3, -1.27]]}]}, "ground_state": {"method": "r²SCAN", "program": "dft", "energy_above_hull_meV_per_atom": 0, "magnetic_order": "none"}, "notes_on_the_results": {"notes": ["Where the gap without exact exchange is narrow or closed, as it is here, HSE06's electronic permittivity can be far off."]}, "run_times": {"this_property": ["HSE06 single point (18 atoms, 48 k-points): 27 s on 16 vCPUs (Intel Xeon).", "HSE06 DFPT permittivity and Born charges with their ground state (18 atoms, 48 k-points, further k-points of its own for the field's response): 2.0 min on 32 vCPUs (Intel Xeon).", "Together these used 72 vCPU-minutes."]}}